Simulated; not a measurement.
{"formula": "SnSiF6", "space_group": "C2/c", "property": "refractive index and optical absorption", "method": {"name": "r²SCAN by independent particles, moved to HSE06's gap, without excitons, local fields, phonons or spin–orbit coupling", "program": "dft", "known_error": "In our tests on 54 crystals with direct gaps over 1.2 eV, it missed the refractive index measured below the gap by 3% on average, while Abbe numbers were about a quarter too high, and absorption near the edge was often only half the measured."}, "notes": ["The onsets rest on HSE06's gap, which is too narrow in such halides, and leave out excitons, which lower a real edge and so take back part of that error. In our tests on five, that gap lay from 1.5 eV under the measured edge of absorption to 0.3 above it.", "Coordinates of k are in the reciprocal axes of the conventional cell.", "The remaining notes are on the crystal's structure and ground state.", "The gap of a halide in r²SCAN is typically 25 to 35% too narrow, by our tests."], "caution": "Some of these results are doubtful; see the notes after them.", "structure": {"cell": {"a": 9.285, "b": 4.861, "c": 9.304, "beta": 103.39}, "sites": [["Sn", "4e", 0, 0.2367, 0.25], ["Si", "4c", 0.25, 0.25, 0], ["F", "8f", 0.0942, 0.3955, 0.8871], ["F", "8f", 0.1519, 0.0294, 0.5157], ["F", "8f", 0.2027, 0.3888, 0.1506]], "relaxed_in": "r²SCAN", "starting_structure": "a guess, made by putting other elements into another crystal's structure, and relaxing or resizing it with learned potentials"}, "values": {"refractive_index_at_long_wavelengths": 1.6, "electronic_permittivity": 2.57, "refractive_index_at_589_nm": 1.62, "refractive_index_at_589_nm_by_polarisation": {"along b": 1.61, "at 40° from c": 1.63, "at 27° from a": 1.63}, "birefringence_at_long_wavelengths": 0.021, "birefringence_at_589_nm": 0.024, "abbe_number": 42, "onset_of_direct_absorption_at_1_per_μm_eV": 6.38, "onset_above_band_gap_eV": 0.0, "onset_of_direct_absorption_at_10_per_μm_eV": 6.67, "direct_absorption_at_589_nm_per_μm": 0, "efficiency_of_an_ideal_solar_cell_0.5_μm_thick_by_direct_absorption_percent": 0.0}, "ground_state": {"method": "r²SCAN", "program": "dft", "energy_above_hull_meV_per_atom": 0, "magnetic_order": "none"}, "notes_on_the_results": {"notes": ["Every transition is moved up by 0.86 eV, which makes the least direct gap 6.38 eV, as in HSE06. That is also its band gap.", "The transition across r²SCAN's least direct gap, at the zone-boundary point k = (1, 0, 0), is allowed: its Kane energy 2|p|²/m is 3.69 eV, as a mean over polarisations.", "Some polarisation reaches 1 per μm at 6.38 eV, and at 6.82 eV all of them do, a spread of 0.45 eV. The first polarisation lies perpendicular to the bc plane and the last along b, 90° apart.", "Up to 13 eV, the mean ε₂, smoothed, has peaks of 5.3 at 7.6 eV and 1.9 at 9.6 eV.", "Spin–orbit coupling, which is left out, narrows the least direct gap by 0.07 eV, and may move the onsets by as much."]}, "run_times": {"this_property": ["HSE06 single point with band energies (16 atoms, 24 k-points, bands at 2 k-points): 13 s on 16 vCPUs (AMD EPYC).", "r²SCAN single point with independent-particle optics, 2 runs (16 atoms, 80 k-points): 15 s (1 k-point for the optics, 32 empty bands) and 5.0 min (49 empty bands) on 4 vCPUs (AMD EPYC).", "Together these used 24 vCPU-minutes."]}}